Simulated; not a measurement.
{"formula": "MoNi6Cu", "space_group": "P4/mmm", "property": "magnetic moments under pressure", "method": {"name": "r²SCAN, from cells of slightly less and more volume with the shape and atoms relaxed, at 0 K", "program": "dft", "known_error": "In our tests of r²SCAN on three strongly magnetic metals, the net moment's fall with pressure was within 12% of the measured one in two of them, but three times too small in YFe₂, and in 29 crystals whose d ln m/d ln V was 1 or more, another meta-GGA found no magnetic order in half, and typically differed by a factor of two in the rest."}, "caution": "The crystal's structure or ground state is in some doubt; see the notes after the results.", "values": {"log_moment_slope_with_log_volume": 2.38, "hydrostatic_bulk_modulus_GPa": 229}, "structure": {"cell": {"a": 3.569, "c": 6.973}, "sites": [["Mo", "1a", 0, 0, 0], ["Ni", "1c", 0.5, 0.5, 0], ["Ni", "1d", 0.5, 0.5, 0.5], ["Ni", "4i", 0, 0.5, 0.2516], ["Cu", "1b", 0, 0, 0.5]], "relaxed_in": "r²SCAN", "starting_structure": "a calculated one from the Alexandria database"}, "ground_state": {"method": "r²SCAN", "program": "dft", "energy_above_hull_meV_per_atom": 20, "magnetic_order": "ferromagnetic", "kind_of_order_is_decided_in_this_method": false}, "notes_on_the_results": {"notes": ["With 2% less and more volume (steps of 0.02 in ln V), and the shape and atoms relaxed, in the same magnetic order, the pressure changes by +4.80 and −4.35 GPa, which is a bulk modulus of 229 GPa. Each 1% of volume changes a by 0.33% and c by 0.33%.", "The integral of the spin density's size, which is 0.10 μB per atom, changes by −4.79% when squeezed and by +4.74% when stretched, so d ln m/d ln V is 2.38. The net moment changes by −0.012 and +0.010 μB per formula unit.", "The remaining notes are on the crystal's structure and ground state.", "The magnetic order is undecided, since the lowest states are too close to rank with confidence. DFT often gives a metal weak moments that the real one lacks, so this one's may not be real."]}, "run_times": {"this_property": ["r²SCAN relaxation in a fixed cell, 5 runs (8 atoms, 968 k-points, spin-polarised): from 14 s (1 step) to 21 s (3 steps) on 16 vCPUs (AMD EPYC), summing to 88 s."]}}